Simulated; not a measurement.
{"formula": "FrHgSbTe3", "space_group": "P2_1/m", "property": "relaxed structure and formation energy", "method": {"name": "r²SCAN+rVV10", "program": "dft", "known_error": "On compounds with a large volume per atom in our tests, it missed measured formation enthalpies by 0.06 eV per atom and volumes by 1.7% on average."}, "notes": ["The values with spin–orbit coupling rest on a further run, with no atom moved. All the others leave it out.", "The hull is built from a list of measured and predicted phases of these elements, in the same method. Most of those were relaxed by a learned potential and then loosely by DFT, which in a few left the potential's cell as it was.", "A label such as Te1 counts that element's sites, in the structure's order.", "Our list of phases has no other structure of this formula, so none was compared.", "Nearly all the compounds of Fr from which the hull is built are copies of like elements' compounds, so a missing competing phase is likelier than usual.", "Francium has no stable isotope, so this crystal is radioactive.", "Without spin–orbit coupling, a narrow gap in r²SCAN+rVV10 of a compound of Sb, Te, Hg or Tl can be too wide as well as too narrow.", "With spin–orbit coupling a gap in r²SCAN+rVV10 is usually too narrow, so it needn't be nearer the real one than the gap without."], "values": {"formation_energy_eV_per_atom": -0.48, "energy_above_hull_meV_per_atom": 0, "band_gap_eV": 1.07, "gap_is_direct": false, "least_direct_gap_eV": 1.22, "density_g_per_cm3": 6.65, "volume_Å3_per_atom": 38.65, "magnetic_order": "none", "formation_energy_with_spin_orbit_eV_per_atom": -0.481, "band_gap_with_spin_orbit_eV": 0.93, "least_direct_gap_with_spin_orbit_eV": 1.02, "dimensions_of_bonding": 3, "is_polar": false, "nearest_neighbours_Å": {"Hg–Te": 2.83, "Sb–Te": 2.84, "Fr–Te": 3.88}, "neighbours": {"Fr": "7 Te at 3.88 to 4.08 Å", "Hg": "4 Te (1 at 2.83, 2 at 2.89 and 1 at 2.96 Å) [HgTe₄ tetrahedron, angles 104 to 118°]", "Sb": "6 Te at 2.84 to 3.39 Å [SbTe₆ octahedron, uneven bonds, angles 81 to 95°]", "Te1": "1 Hg at 2.83 Å, 2 Sb at 3.09 Å and 3 Fr (2 at 3.94 and 1 at 4.08 Å)", "Te2": "3 Sb (1 at 2.84 and 2 at 3.12 Å) and 2 Fr at 3.88 Å", "Te3": "3 Hg (2 at 2.89 and 1 at 2.96 Å), 1 Sb at 3.39 Å and 2 Fr at 3.91 Å"}, "shortest_distances_of_other_pairs_Å": {"Hg–Hg": 3.6, "Hg–Sb": 3.76}, "lowest_mixture_of_other_formulas": [{"formula": "Fr2Hg3Te4", "space_group": "Ibam", "share_of_atoms": 0.5, "formation_energy_eV_per_atom": -0.606, "structure_is_by_analogy": true}, {"formula": "Sb2Te3", "space_group": "R-3m", "share_of_atoms": 0.278, "formation_energy_eV_per_atom": -0.128, "structure_is_from": "the Materials Project"}, {"formula": "FrSbTe2", "space_group": "P2_1/c", "share_of_atoms": 0.222, "formation_energy_eV_per_atom": -0.616, "structure_is_by_analogy": true}], "energy_above_that_mixture_meV_per_atom": -5}, "structure": {"cell": {"a": 9.684, "b": 4.56, "c": 11.169, "beta": 109.9}, "sites": [["Fr", "2e", 0.231, 0.25, 0.2788], ["Hg", "2e", 0.0806, 0.25, 0.63], ["Sb", "2e", 0.6773, 0.25, 0.1181], ["Te", "2e", 0.1117, 0.25, 0.8913], ["Te", "2e", 0.5276, 0.25, 0.8503], ["Te", "2e", 0.7804, 0.25, 0.4401]], "relaxed_in": "r²SCAN+rVV10", "before_relaxation": {"source": "a guess, made by putting other elements into another crystal's structure, with its cell estimated from like compounds, by learned potentials and a fit to DFT's volumes", "space_group": "P2_1/m", "cell": {"a": 10.095, "b": 4.643, "c": 11.344, "beta": 109.35}, "sites": [["Fr", "2e", 0.2141, 0.25, 0.2662], ["Hg", "2e", 0.0853, 0.25, 0.6261], ["Sb", "2e", 0.668, 0.25, 0.1171], ["Te", "2e", 0.1263, 0.25, 0.8877], ["Te", "2e", 0.5368, 0.25, 0.8519], ["Te", "2e", 0.7897, 0.25, 0.4536]]}}, "notes_on_the_results": {"notes": ["DFT reaches this structure both by itself and after a learned potential has taken the relaxation's first steps. No distortion of lower symmetry was looked for, except any that an order of spins or orbitals brings, so the crystal may be unstable against one.", "Through its 4 Te, Hg shares edges with 2 Hg and 2 Sb, and corners with 2 Hg (Hg–Te–Hg 104°) and 1 Sb. Through its 6 Te, Sb shares edges with 2 Hg and 4 Sb, and a corner with 1 Hg. That count leaves out Fr.", "The formation energy is relative to bcc Fr (a calculated form, as the solid has never been made), solid Hg, rhombohedral Sb and trigonal Te.", "The relaxed crystal is itself among the listed phases, one built by analogy with a form of CsHgSbTe₃.", "No moments survive from a start with parallel spins.", "The band gap is indirect, from a point near k = (0, 0.22, 0) to a point near k = (0.19, 0, 0). The least direct gap lies at a point near k = (0.2, 0, −0.02). Here k is in the reciprocal axes of the conventional cell."]}, "run_times": {"relaxation_and_ground_state": ["The learned potential PET-MAD, first guess at the structure, which DFT may not use (12 atoms): 13 s on 4 vCPUs (AMD EPYC).", "r²SCAN+rVV10 single point, 3 runs (12 atoms): from 51 s (16 k-points) to 3.6 min (24 k-points, spin-polarised) on 4 vCPUs (Intel Xeon), summing to 7.1 min.", "r²SCAN+rVV10 relaxation, 3 runs (12 atoms): from 1.8 min (16 k-points, 5 steps) to 4.2 min (24 k-points, 19 steps) on 16 vCPUs (Intel Xeon), summing to 8.3 min.", "r²SCAN+rVV10 single point with band energies, 2 runs (12 atoms, 30 k-points): 22 s (bands at 27 k-points) and 54 s (bands at 74 k-points) on 16 vCPUs (Intel Xeon).", "r²SCAN+rVV10 single point with band energies (12 atoms, 30 k-points, bands at 12 k-points): 69 s on 4 vCPUs (Intel Xeon).", "r²SCAN+rVV10+SOC single point with band energies, 2 runs (12 atoms, 16 k-points): 1.9 min (bands at 13 k-points) and 31 min (with a search for the band edges over many further k-points) on 16 vCPUs (Intel Xeon).", "Together these used 12 vCPU-hours."]}}